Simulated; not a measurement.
{"formula": "RbCuBr3", "space_group": "I4/mmm", "property": "phonon spectrum", "method": {"name": "harmonic phonons by finite displacements in r²SCAN+rVV10", "program": "The DFT code for the forces and phonopy 4.13 for the interpolation, with our own scripts for the force constants and sums", "known_error": "In our tests on crystals that r²SCAN makes metals without moments, the entropy at 298 K was typically 2% from the measured one and at worst 13% too low (13 crystals), the highest optical frequency at Γ, without any longitudinal shift, typically 4% and at worst 14% (14), and the zone's boundary wasn't tested."}, "notes": ["The force constants are from frozen waves at 4 distinct wavevectors, on a superlattice that is at least 14 Å across. The softest waves were calculated again with more k-points.", "The electrons are smeared by 0.15 eV, which weakens any anomaly that comes from the Fermi surface.", "The sums over the modes are given whether or not the crystal survives to each temperature, and leave out anharmonicity, thermal expansion and the electrons' part.", "The k-points can move a metal's low modes far: in our tests a denser mesh raised one by half in one metal, and made a large imaginary one real in another.", "An instability that the Fermi surface causes between the calculated wavevectors could be missed, as could a weak one to a uniform strain.", "The Debye temperature is that of a Debye spectrum with the same mean frequency, and can lie far from the usual one, which rests on the sound waves.", "The dispersion's lines are in the reciprocal axes of the conventional cell, and run from Γ up to the wave that doubles the primitive cell. A point with * is interpolated, which is least sure for the lowest branches, and can make a real mode imaginary.", "Wavevectors q are in the reciprocal axes of the conventional cell."], "caution": "Some of these results are doubtful; see the notes after them.", "structure": {"cell": {"a": 7.224, "c": 10.666}, "sites": [["Rb", "4d", 0, 0.5, 0.25], ["Cu", "2a", 0, 0, 0], ["Cu", "2b", 0, 0, 0.5], ["Br", "4e", 0, 0, 0.2201], ["Br", "8h", 0.2654, 0.2654, 0]], "relaxed_in": "r²SCAN+rVV10", "starting_structure": "a calculated one from the Open Quantum Materials Database"}, "values": {"has_imaginary_modes": false, "highest_frequency_cm-1": 269, "optical_frequencies_at_gamma_cm-1": [21, 32, 32, 53, 56, 56, 58, 61, 61, 62, 70, 70, 85, 88, 94, 94, 95, 95, 99, 109, 121, 125, 125, 191, 243, 243, 269], "frequencies_at_zone_boundary_cm-1": {"q = (0, 0, 1)": [23, 39, 39, 45, 45, 54, 54, 54, 60, 61, 61, 61, 66, 76, 77, 77, 83, 83, 90, 91, 92, 92, 109, 123, 123, 152, 177, 243, 243, 268], "q = (1/2, 0, 1/2)": [34, 35, 38, 40, 48, 48, 55, 58, 59, 60, 64, 64, 68, 73, 78, 83, 84, 84, 88, 89, 93, 104, 108, 115, 132, 166, 171, 236, 243, 268], "q = (1/2, 1/2, 0)": [34, 43, 44, 44, 47, 52, 52, 53, 58, 62, 64, 71, 72, 73, 79, 80, 82, 92, 92, 93, 95, 98, 117, 118, 119, 142, 172, 241, 241, 268]}, "dispersion_cm-1": {"(ζ, 0, 0)": {"ζ = 0": [0, 0, 0, 21, 32, 32, 53, 56, 56, 58, 61, 61, 61, 71, 71, 85, 88, 94, 94, 95, 95, 99, 109, 121, 125, 125, 191, 243, 243, 268], "ζ = 1/2*": [30, 34, 38, 43, 44, 54, 54, 55, 59, 63, 63, 65, 66, 73, 75, 82, 84, 87, 90, 92, 97, 104, 108, 113, 132, 157, 177, 236, 243, 269], "ζ = 1": [23, 39, 39, 45, 45, 54, 54, 54, 60, 61, 61, 61, 66, 76, 77, 77, 83, 83, 90, 91, 92, 92, 109, 123, 123, 152, 177, 243, 243, 268]}, "(ζ, ζ, 0)": {"ζ = 0": [0, 0, 0, 21, 32, 32, 53, 56, 56, 58, 61, 61, 61, 71, 71, 85, 88, 94, 94, 95, 95, 99, 109, 121, 125, 125, 191, 243, 243, 268], "ζ = 1/4*": [26, 29, 34, 36, 45, 45, 53, 56, 57, 58, 61, 62, 65, 73, 74, 85, 88, 90, 93, 94, 98, 104, 108, 114, 123, 146, 182, 240, 243, 268], "ζ = 1/2": [34, 43, 44, 44, 47, 52, 52, 53, 58, 62, 64, 71, 72, 73, 79, 80, 82, 92, 92, 93, 95, 98, 117, 118, 119, 142, 172, 241, 241, 268]}, "(0, 0, ζ)": {"ζ = 0": [0, 0, 0, 21, 32, 32, 53, 56, 56, 58, 61, 61, 61, 71, 71, 85, 88, 94, 94, 95, 95, 99, 109, 121, 125, 125, 191, 243, 243, 268], "ζ = 1/2*": [22, 24, 24, 40, 41, 41, 54, 56, 56, 60, 60, 61, 65, 74, 74, 83, 86, 88, 90, 90, 93, 93, 109, 124, 124, 142, 185, 243, 243, 268], "ζ = 1": [23, 39, 39, 45, 45, 54, 54, 54, 60, 61, 61, 61, 66, 76, 77, 77, 83, 83, 90, 91, 92, 92, 109, 123, 123, 152, 177, 243, 243, 268]}}, "density_of_states": {"bin_width_cm-1": 20, "percent_of_modes": [0, 10, 22, 19, 20, 9, 4, 2, 3, 1, 0, 2, 5, 3]}, "mean_frequency_cm-1": 96, "mean_frequency_by_element_cm-1": {"Rb": 59, "Cu": 140, "Br": 93}, "debye_temperature_of_the_mean_frequency_K": 184, "widest_gap_cm-1": 45, "branch_groups": [{"branches": 27, "range_cm-1": [0, 191], "kinetic_energy_percent": {"Br": 63, "Rb": 22, "Cu": 14}}, {"branches": 2, "range_cm-1": [236, 243], "kinetic_energy_percent": {"Cu": 70, "Br": 30}}, {"branches": 1, "range_cm-1": [268, 269], "kinetic_energy_percent": {"Cu": 70, "Br": 30}}], "zero_point_energy_meV_per_atom": 17.8, "vibrational_free_energy_meV_per_atom": {"50 K": 16, "100 K": 7, "200 K": -27, "298 K": -72, "600 K": -254, "1000 K": -556}, "vibrational_entropy_J_per_K_mol_atoms": {"50 K": 10.9, "100 K": 23.6, "200 K": 39.1, "298 K": 48.8, "600 K": 66.0, "1000 K": 78.7}, "isochoric_heat_capacity_J_per_K_mol_atoms": {"50 K": 15.1, "100 K": 20.9, "200 K": 23.7, "298 K": 24.3, "600 K": 24.8, "1000 K": 24.9}, "isochoric_specific_heat_at_298_K_J_per_g_K": 0.313, "mean_on_site_force_constant_N_per_m": {"Rb": 19, "Cu": 100, "Br": 54}, "rms_displacement_along_one_axis_at_298_K_Å": {"Rb": 0.173, "Cu": 0.136, "Br": 0.161}, "rms_displacement_along_one_axis_at_0_K_Å": {"Rb": 0.06, "Cu": 0.053, "Br": 0.056}, "rms_displacement_by_axis_at_298_K_Å": {"Rb": {"c": 0.182, "perpendicular to c": 0.169}, "Cu": {"c": 0.139, "perpendicular to c": 0.135}, "Br": {"c": 0.164, "perpendicular to c": 0.16}}}, "ground_state": {"method": "r²SCAN+rVV10", "program": "dft", "energy_above_hull_meV_per_atom": 0, "magnetic_order": "none"}, "notes_on_the_results": {"notes": ["The zone's boundary is listed only where a wave doubles the cell. The softest mode there has 100% of its kinetic energy on Br, and moves the atoms mostly perpendicular to c. Br moves furthest.", "It's calculated as a metal, without LO–TO splitting, so if the real crystal has a gap, the top of each band of modes may be too low.", "The remaining notes are on the crystal's structure and ground state.", "The ground state's bands, in r²SCAN+rVV10, touch or overlap only slightly, and that functional can close a real gap."]}, "run_times": {"this_property": ["r²SCAN+rVV10 single point (10 atoms, 6×6×6 k-mesh): 24 s on 4 vCPUs (Intel Xeon).", "r²SCAN+rVV10 single point, 38 runs: from 9 s (10 atoms, 8×8×8 k-mesh) to 1.9 min (20 atoms, 108 k-points) on 16 vCPUs (Intel Xeon), summing to 27 min.", "phonopy, phonon spectrum and thermal properties from given force constants (10 atoms): 1 s on 4 vCPUs (AMD EPYC).", "phonopy, phonon density of states from given force constants (10 atoms): 1 s on 4 vCPUs (AMD EPYC).", "phonopy, phonon dispersion from given force constants (10 atoms): 1 s on 4 vCPUs (AMD EPYC).", "Together these used 7.4 vCPU-hours."]}}